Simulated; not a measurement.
{"formula": "TiCl3", "space_group": "C2/m", "property": "refractive index and optical absorption", "method": {"name": "r²SCAN+U+rVV10 by independent particles, moved to HSE06's gap, without excitons, local fields, phonons or spin–orbit coupling", "program": "dft", "known_error": "We have no test on magnets, and in our tests on 54 other crystals with direct gaps over 1.2 eV, it missed the refractive index measured below the gap by 3% on average."}, "notes": ["In a magnet one shift for all transitions is crude, and those within an ion's own shell, which colour many such crystals, are missing. Local fields would lower the index and the absorption most for light polarised perpendicular to its layers. In our tests on four layered semiconductors, that index less the one within the layers was 0.2 to 0.6 too high, so a large birefringence may be half the real one, and a small one many times too small or of the wrong sign.", "The onsets share the error of HSE06's gap. In our tests on 44 magnetic insulators of 3d metals, HSE06 missed the measured gap, mostly an edge of absorption, by 0.7 eV on average, and was usually too wide.", "The remaining notes are on the crystal's structure and ground state.", "A measured crystal that otherwise matches it is reported with a distortion to a lower symmetry, which the calculated one lacks.", "In our tests on five chlorides and bromides, the gap in r²SCAN with a U was up to 1.5 eV too narrow.", "r²SCAN+U+rVV10 can choose the wrong magnetic order, or give one to a crystal that really has none.", "A U can give moments to a compound with one d electron that really has none, as it does the metal SrVO₃, and VO₂, whose ions really pair."], "caution": "The crystal's structure or ground state is in some doubt; see the notes after the results.", "values": {"refractive_index_at_long_wavelengths": 1.93, "electronic_permittivity": 3.72, "refractive_index_at_589_nm": 2.0, "refractive_index_at_589_nm_by_polarisation": {"at 42° from c": 1.91, "along b": 1.98, "at 24° from a": 2.1}, "birefringence_at_long_wavelengths": 0.139, "birefringence_at_589_nm": 0.188, "abbe_number": null, "onset_of_direct_absorption_at_1_per_μm_eV": 2.71, "onset_above_band_gap_eV": 0.08, "onset_of_direct_absorption_at_10_per_μm_eV": 4.59, "direct_absorption_at_589_nm_per_μm": 0, "efficiency_of_an_ideal_solar_cell_0.5_μm_thick_by_direct_absorption_percent": 6.2}, "measured": ["Measured on TiCl3 (P63/mcm): refractive index 1.85 (at 700 nm, optical interference during film growth)."], "structure": {"cell": {"a": 6.115, "b": 10.841, "c": 6.133, "beta": 107.6}, "sites": [["Ti", "4g", 0, 0.1607, 0], ["Cl", "4i", 0.2228, 0, 0.2433], ["Cl", "8j", 0.2461, 0.1764, 0.7653]], "relaxed_in": "r²SCAN+U+rVV10 (U = 1.4 eV on Ti)", "starting_structure": "a measured one from the Crystallography Open Database"}, "ground_state": {"method": "r²SCAN+U+rVV10", "program": "dft", "energy_above_hull_meV_per_atom": 0, "magnetic_order": "antiferromagnetic", "kind_of_order_is_decided_in_this_method": false}, "notes_on_the_results": {"notes": ["Every transition is moved up by 0.91 eV, which makes the least direct gap 2.71 eV, as in HSE06. The band gap in HSE06 is 2.63 eV, and without phonons nothing is absorbed between the two.", "The transition across r²SCAN+U+rVV10's least direct gap is weak: its Kane energy 2|p|²/m is 0.04 eV, as a mean over polarisations. No transition at that point up to 3.0 eV higher has a mean Kane energy of 1 eV.", "Some polarisation reaches 1 per μm at 2.71 eV, and at 3.37 eV all of them do, a spread of 0.66 eV. The first polarisation lies at 17° from a and the last at 45° from c, 79° apart. In between, the strongest absorption falls back to 0.00 per μm, at 3.26 eV.", "Up to 10 eV, the mean ε₂, smoothed by 0.1 eV, has peaks of 3.2 at 5.8 eV, 4.9 at 6.8 eV and 2.1 at 8.9 eV.", "The mean index rises by 0.0820 from 656 to 486 nm, for an Abbe number of 12.2, which doesn't count, since the crystal absorbs at or near those wavelengths.", "Sunlight (AM1.5G) offers 4.8 mA/cm² above the band gap of 2.63 eV, of which a film 500 nm thick on a mirror, with no reflection at its front, absorbs 2.9 by direct transitions. With only the radiative loss of a perfect absorber with that gap, a film's efficiency would be 6.2%.", "The remaining notes are on the crystal's structure and ground state.", "The crystal's relaxation began in space group C2/m with 24 atoms in the primitive cell, and ended within 0.03 Å of a smaller cell in that group.", "The magnetic order is undecided, since the lowest states are too close to rank with confidence."]}, "run_times": {"this_property": ["HSE06 single point with band energies (16 atoms, 24 k-points, bands at 5 k-points, spin-polarised): 71 s on 16 vCPUs (Intel Xeon).", "r²SCAN+U+rVV10 single point with independent-particle optics (16 atoms, 108 k-points, 158 bands, k·p interpolation between the k-points, spin-polarised): 2.7 min on 16 vCPUs (Intel Xeon).", "r²SCAN+U+rVV10 single point with independent-particle optics (16 atoms, 108 k-points, 1 k-point for the optics, 48 empty bands, spin-polarised): 59 s on 16 vCPUs (Intel Xeon).", "Together these used 78 vCPU-minutes."]}}